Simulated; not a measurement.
{"formula": "Pd2In2O7", "space_group": "Fd-3m", "property": "electronic permittivity and Born charges", "method": {"name": "HSE06 perturbation theory, with the ions held, on the structure from r²SCAN", "program": "dft", "known_error": "In our tests of HSE06 on 19 crystals without moments, the electronic permittivity was typically 2% from the measured one, and at worst 35% too low."}, "notes": ["The indices and the reflectance, at normal incidence, hold well below the gap and above the vibrations, and the polarisability is by Clausius and Mossotti's relation.", "Tensors have x along a and y in the plane of a and b, and a Born tensor is that of the atom at its site's listed position, with a row for each direction of the field. An element's sites are numbered in the structure's order.", "The structure's stability wasn't tested in HSE06.", "The remaining notes are on the crystal's structure and ground state.", "The gap of an oxide of Zn, Cd, In or tetravalent Sn in r²SCAN is often half the real one."], "structure": {"origin_choice": 2, "cell": {"a": 9.943}, "sites": [["Pd", "16c", 0, 0, 0], ["In", "16d", 0.5, 0.5, 0.5], ["O", "8b", 0.375, 0.375, 0.375], ["O", "48f", 0.3413, 0.125, 0.125]], "relaxed_in": "r²SCAN", "starting_structure": "a calculated one from the Alexandria database"}, "values": {"electronic_permittivity": 7.19, "refractive_index": 2.68, "principal_refractive_indices": [2.681, 2.681, 2.681], "birefringence": 0.0, "reflectance_below_the_gap": 0.209, "electronic_polarisability_Å3_per_formula_unit": 19.8, "electronic_permittivity_tensor": [[7.19, 0, 0], [0, 7.19, 0], [0, 0, 7.19]], "born_charges_e": [{"site": "Pd", "mean": 3.0, "tensor": [[3.0, -0.81, -0.81], [-0.81, 3.0, -0.81], [-0.81, -0.81, 3.0]]}, {"site": "In", "mean": 3.62, "tensor": [[3.62, -0.15, -0.15], [-0.15, 3.62, -0.15], [-0.15, -0.15, 3.62]]}, {"site": "O1", "mean": -2.27}, {"site": "O2", "mean": -1.83, "tensor": [[-1.16, 0, 0], [0, -2.16, 1.21], [0, 1.21, -2.16]]}]}, "ground_state": {"method": "r²SCAN", "program": "dft", "energy_above_hull_meV_per_atom": 0, "magnetic_order": "none"}, "run_times": {"this_property": ["HSE06 single point (22 atoms, 16 k-points): 11 s on 16 vCPUs (AMD EPYC).", "HSE06 DFPT permittivity and Born charges with their ground state (22 atoms, 16 k-points, further k-points of its own for the field's response): 40 s on 16 vCPUs (AMD EPYC).", "Together these used 14 vCPU-minutes."]}}